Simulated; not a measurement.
{"formula": "CaZrCo4P4", "space_group": "P4/mmm", "property": "plasma frequency and Fermi velocity", "method": {"name": "r²SCAN", "program": "The DFT code and BoltzTraP2 26.3.1", "known_error": "In our tests on 28 metals, its plasma frequencies missed the measured ones by 13% in the median and were mostly too high, most of all in the magnets Fe and FeSn, at 1.7 and 2.6 times the measured."}, "notes": ["BoltzTraP2 interpolated the bands from 147 irreducible k-points. The sums over the Fermi surface are at 300 K, without spin–orbit coupling. The plasma frequency is Drude's, unscreened. All electrons are taken to have one mean free path λ, which isn't calculated. Correlations that make electrons heavier are left out.", "These are the figures of the magnetic order that is given, and can change much with that order.", "The remaining notes are on the crystal's structure and ground state.", "r²SCAN puts the magnetic metals Cr, Fe and Co too low in energy beside many of their compounds, so one that has been made can seem unstable, most of all where that element is among its competing phases.", "r²SCAN can give a metal moments that are too large, or that the real one lacks, and can choose the wrong order."], "caution": "The crystal's structure or ground state is in some doubt; see the notes after the results.", "values": {"plasma_frequency_eV": 3.64, "rms_fermi_velocity_1e5_m_per_s": 4.71, "resistivity_times_mean_free_path_1e-16_ohm_m2": 18.4, "lowest_plasma_frequency_eV": 3.45, "highest_plasma_frequency_eV": 3.73, "resistivity_times_mean_free_path_along_best_axis_1e-16_ohm_m2": 17.0, "resistivity_times_mean_free_path_along_worst_axis_1e-16_ohm_m2": 22.0, "spin_polarisation_of_current_percent": 38}, "structure": {"cell": {"a": 3.779, "c": 9.299}, "sites": [["Ca", "1a", 0, 0, 0], ["Zr", "1d", 0.5, 0.5, 0.5], ["Co", "4i", 0, 0.5, 0.2587], ["P", "2g", 0, 0, 0.3774], ["P", "2h", 0.5, 0.5, 0.1326]], "relaxed_in": "r²SCAN", "starting_structure": "a calculated one, made by putting other elements into a structure from the Materials Project or the Crystallography Open Database and relaxing it with the learned potential PET-OMat"}, "ground_state": {"method": "r²SCAN", "program": "dft", "energy_above_hull_meV_per_atom": 26, "magnetic_order": "ferromagnetic", "kind_of_order_is_decided_in_this_method": false}, "notes_on_the_results": {"notes": ["The plasma frequency is 3.73 eV in the ab plane and 3.45 along c, with a root mean square of 3.64.", "The resistivity times λ is 17.0 × 10⁻¹⁶ Ω m² in the ab plane and 22.0 along c, with a harmonic mean of 18.4.", "The mean plasma frequency is 3.02 eV for the majority spin and 2.04 eV for the minority spin, which add in squares. In these sums the two spins have 0.16 and 0.14 states per eV and atom, with root-mean-square velocities of 5.40 and 3.81 × 10⁵ m/s. With one relaxation time, the current's spin polarisation is 38%, in favour of the majority spin.", "The remaining notes are on the crystal's structure and ground state.", "The magnetic order is undecided, since the lowest states are too close to rank with confidence."]}, "run_times": {"this_property": ["r²SCAN single point with band energies, 3 runs (10 atoms, 648 k-points, spin-polarised): from 13 s (bands at 147 k-points) to 26 s (bands at 320 k-points) on 16 vCPUs (AMD EPYC), summing to 53 s.", "BoltzTraP2, band interpolation and Boltzmann transport, 2 runs (10 atoms, 11 bands): 6 s (147 irreducible k-points) and 9 s (72 irreducible k-points) on 4 vCPUs (Intel Xeon).", "Together these used 15 vCPU-minutes."]}}